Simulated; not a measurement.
{"formula": "Tl2ThSnTe4", "space_group": "P2/m", "property": "spin–orbit splittings at the band edges", "method": {"name": "r²SCAN with spin–orbit coupling", "program": "dft", "known_error": "In our tests on 11 semiconductors with no atom heavier than tellurium, r²SCAN's split-off energies were typically 5% under the measured ones (in Carrier and Wei, arXiv:cond-mat/0403409), while its gaps are usually too narrow, and its spin splittings have had only one test against measurement (Sakano et al., arXiv:1205.3005)."}, "notes": ["The bands, and so the gap, were made self-consistent with spin–orbit coupling, with no atom moved.", "The crystal has an inversion, which with time reversal keeps every level twofold, so no band's spins are split.", "Coordinates of k are in the reciprocal axes of the conventional cell.", "The remaining notes are on the crystal's structure and ground state.", "Without spin–orbit coupling, a narrow gap in r²SCAN+rVV10 of a compound of Sb, Te, Hg or Tl can be too wide as well as too narrow.", "With spin–orbit coupling a gap in r²SCAN+rVV10 is usually too narrow, so it needn't be nearer the real one than the gap without."], "structure": {"cell": {"a": 7.928, "b": 4.551, "c": 8.324, "beta": 107.91}, "sites": [["Tl", "1a", 0, 0, 0], ["Tl", "1e", 0.5, 0.5, 0], ["Th", "1f", 0, 0.5, 0.5], ["Sn", "1g", 0.5, 0, 0.5], ["Te", "2m", 0.2371, 0, 0.7206], ["Te", "2n", 0.2536, 0.5, 0.2803]], "relaxed_in": "r²SCAN+rVV10", "starting_structure": "a calculated one from the Alexandria database"}, "values": {"r²SCAN_gap_without_the_coupling_eV": 0.99, "r²SCAN_gap_with_the_coupling_eV": 0.79, "valence_top_at": "zone-boundary point k = (0.5, 0, −0.5)", "conduction_bottom_at": "zone-boundary point k = (0.5, 0.5, −0.5)", "valence_spin_splitting_meV": 0, "valence_spin_splitting_coefficient_α_eV_Å": 0, "conduction_spin_splitting_meV": 0, "conduction_spin_splitting_coefficient_α_eV_Å": 0}, "ground_state": {"method": "r²SCAN+rVV10", "program": "dft", "energy_above_hull_meV_per_atom": 10, "magnetic_order": "none"}, "notes_on_the_results": {"notes": ["Without the coupling, neither edge is a threefold level that lies clear of the other bands, so no split-off energy is given."]}, "run_times": {"this_property": ["r²SCAN single point, 2 runs (8 atoms): 6 s (32 k-points) and 18 s (140 k-points) on 4 vCPUs (Intel Xeon).", "r²SCAN single point with band energies (8 atoms, 32 k-points, bands at 98 k-points): 9 s on 16 vCPUs (Intel Xeon).", "r²SCAN single point with band energies (8 atoms, 32 k-points, bands at 38 k-points): 19 s on 4 vCPUs (Intel Xeon).", "r²SCAN+SOC single point with band energies (8 atoms, 32 k-points, with a search for the band edges over many further k-points): 18 s on 16 vCPUs (Intel Xeon).", "Together these used 10 vCPU-minutes."]}}